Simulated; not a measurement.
{"material": "ZrO2 with Al on 12.5% of the cation sites, Ge on 6.25% of the cation sites and compensating vacancies on 3.12% of the O sites, stress-free", "series": ["Fluorite oxides with 4 Al on cation sites, 2 Ge on cation sites and 2 anion vacancies, in a cell of 32 formula units, stress-free: the host changes", "ZrO2 with 4 Al on cation sites, 2 X on cation sites and 2 anion vacancies, in a cell of 32 formula units, stress-free: the element X changes", "ZrO2 with 2n Al on cation sites, n Ge on cation sites and n anion vacancies, in a cell of 32 formula units, stress-free: the number n changes", "ZrO2 with 4 X on cation sites, 2 Ge on cation sites and 2 anion vacancies, in a cell of 32 formula units, stress-free: the element X changes"], "method": "Plane-wave PAW DFT in our DFT code, with static nuclei, in a neutral periodic cell of 32 formula units, Zr26Al4Ge2O62. Structures were searched with the learned potential PET-MAD, which also proposed the steps, and relaxed on r²SCAN+rVV10's forces at the k-point (¼, ¼, ¼). Values in r²SCAN, PBEsol and LDA are each relaxed again in that functional, on its own lattice, and HSE06's are single points on the r²SCAN+rVV10 structures. Energies, gaps and charges are taken on four k-points that include Γ, after a search for lower electronic states, which also tries spin in the main method, and in the others if the gap is narrow. A gap is between the last filled and the first empty level there, a defect's included. The smooth cutoff is centred at 570 eV, or 510 eV in HSE06. The cell's edges are free and its angles held, but for the monoclinic phase's own. The polar phase's long axis is a, its polar and spacer layers alternate along b, and its polar axis is c. Space groups are those of the pure oxides. Each phase was tested for a plateau by relaxing its atoms further, towards 0.001 eV/Å, and then its cell if they moved, and any fall of over 0.5 meV per formula unit was kept. The cations are in one fixed quasi-random arrangement. Coordinations are Hoppe's effective ones, with their weighted bond lengths. PET-MAD tried each compensating vacancy or guest anion on each site in turn, separately in each stress-free phase. With several such vacancies that reaches only a few of their arrangements, so a phase's lowest one may lie several to tens of meV per formula unit under the one that is given. The search for the tetragonal phase leans against forms in which Hf and Zr lose their eighth bond, and of two searches for a sevenfold phase, one that keeps it whole is preferred to one that half collapses. Two cells' levels are lined up by the mean electrostatic potential at their O atoms. There is no vibrational, surface or interface energy.", "known_errors": ["The checks against measurements give mean differences, for r²SCAN+rVV10 unless another method is named. Our marks were set beforehand. A value's is in brackets, and changes between compositions or stresses have to be within 50% of their size, with 80% going the right way.", "The polar phase's lattice constants, against measured ones of HfO2 with Ce, Y or Zr and of ZrO2: 0.6% off on 16 values (mark 1%). This met our marks.", "The HSE06 gap, against a film of Hf0.5Zr0.5O2: 6% too high on 1 value (mark 10%). This met our marks.", "The tetragonal phase's energy over the monoclinic's at 0 K, against the heats of that change in hot HfO2 and ZrO2: 28% too high on 2 values (mark 30%); the change is 98% off. This missed our marks.", "Whether the dopants with which one lab found a high remanent polarisation (Y, La, Sr, Ba, Nd, Sm and Er) favour polar over monoclinic HfO2, at 6.25%, more than those with a low one (Al, Ga, In, Mg, Co and Ni): 42 of 42 pairs go the right way. This met our marks. The order within either group wasn't tested.", "Which way HfO2's phases move with more Y, Sr, Ba, Mg or Ce, against experiment: 5 of 6 go the right way. This met our marks. The wrong one is Mg's.", "Other dopants weren't checked, nor the effects of vacancies or strain.", "VASP's r²SCAN+rVV10 differs by 6% on 23 energies (of 36 meV per formula unit on average).", "In undoped crystals, on 33 energies (of 47 meV per formula unit on average), the differences from the RPA are 6% for r²SCAN+rVV10, 33% for r²SCAN, 13% for PBEsol, 35% for LDA and 50% for HSE06.", "A doped cell's stress-free phases are searched twice, the second time harder. So a lower form may remain.", "Another quasi-random arrangement of the dopants changed 84 energies between phases by 24% on average, and 28 meV per formula unit at most."], "doubts": ["Some of these results are doubtful; see the notes after them."], "energy_over_the_polar_phase_meV_per_formula_unit": {"monoclinic (P2₁/c)": {"r²SCAN+rVV10": -74.9, "r²SCAN": -84.5, "PBEsol": -85.4, "LDA": -79.8, "HSE06": -97.6, "methods_agree_on_the_sign": "yes"}, "antipolar orthorhombic (Pbca)": {"r²SCAN+rVV10": -11.9, "r²SCAN": -5.4, "PBEsol": -9.6, "LDA": -15.7, "HSE06": -4.2, "methods_agree_on_the_sign": "yes"}, "tetragonal (P4₂/nmc)": {"r²SCAN+rVV10": -112.5, "r²SCAN": -106.3, "PBEsol": -103.2, "LDA": -119.4, "HSE06": -106.1, "methods_agree_on_the_sign": "yes"}}, "lowest_of_these": {"r²SCAN+rVV10": "tetragonal", "r²SCAN": "tetragonal", "PBEsol": "tetragonal", "LDA": "tetragonal", "HSE06": "tetragonal"}, "r²SCAN+rVV10_over_the_polar_phase_in_two_other_quasi_random_arrangements_searched_once_meV_per_formula_unit": ["no polar phase was found", "no polar phase was found"], "changes": {"from": "ZrO2, stress-free", "the monoclinic (P2₁/c) phase's energy over the polar phase's, in meV per formula unit": {"r²SCAN+rVV10": -40.7, "r²SCAN": -34.1, "PBEsol": -32.7, "LDA": -40.3, "HSE06": -34.9, "methods_agree_on_the_sign": "yes"}, "the antipolar orthorhombic (Pbca) phase's energy over the polar phase's, in meV per formula unit": {"r²SCAN+rVV10": 1.9, "r²SCAN": 4.6, "PBEsol": 1.6, "LDA": -2.5, "HSE06": 3.2, "methods_agree_on_the_sign": "no"}, "the tetragonal (P4₂/nmc) phase's energy over the polar phase's, in meV per formula unit": {"r²SCAN+rVV10": -139.3, "r²SCAN": -136.7, "PBEsol": -129.2, "LDA": -129.5, "HSE06": -137.8, "methods_agree_on_the_sign": "yes"}, "the polar phase's gap, in eV": {"r²SCAN+rVV10": -0.25, "r²SCAN": -0.24, "PBEsol": -0.25, "LDA": -0.25, "HSE06": -0.28, "methods_agree_on_the_sign": "yes"}, "the polar phase's last filled and first empty levels, in eV": {"HSE06": [0.06, -0.21]}}, "phases": {"polar orthorhombic (Pca2₁)": {"search": "PET-MAD relaxed 395 starts, of which 43 kept this phase, and r²SCAN+rVV10 refined 7.", "r²SCAN+rVV10": {"a_b_c_A": [5.276, 5.014, 5.049], "volume_per_cation_site_A3": 33.39, "by_element": {"Al": {"coordination": 4.8, "bond_A": 1.87, "bader_charge_e": 2.59}, "Zr": {"coordination": 6.1, "bond_A": 2.115, "bader_charge_e": 2.68}, "Ge": {"coordination": 5.3, "bond_A": 1.896, "bader_charge_e": 2.52}, "O": {"coordination": 2.9, "bond_A": 2.059, "bader_charge_e": -1.37}}, "mean_anion_shifts_from_fluorite_A": {"tetragonal_along_a": 0.387, "polar_along_c": 0.145, "antipolar_along_c": 0.308}, "rms_shift_from_the_pure_phase_A": 0.33}, "r²SCAN": {"a_b_c_A": [5.306, 5.022, 5.067]}, "PBEsol": {"a_b_c_A": [5.262, 5.007, 5.043]}, "LDA": {"a_b_c_A": [5.199, 4.974, 5.002]}, "gap_eV": {"r²SCAN+rVV10": 4.15, "r²SCAN": 4.16, "PBEsol": 3.62, "LDA": 3.65, "HSE06": 5.24}, "lowest_sites_found": [{"what": "anion vacancy", "bonded_sites": ["Al", "Zr", "Zr", "Zr"], "nearest_dopant_A": 2.1, "nearest_vacancy_A": 3.5}, {"what": "anion vacancy", "bonded_sites": ["Al", "Zr", "Zr", "Zr"], "nearest_dopant_A": 2.1, "nearest_vacancy_A": 3.5}]}, "monoclinic (P2₁/c)": {"search": "PET-MAD relaxed 203 starts, of which 177 kept this phase, and r²SCAN+rVV10 refined 18.", "r²SCAN+rVV10": {"a_b_c_A": [5.301, 5.099, 5.111], "angles_deg": [90.0, 90.0, 98.8], "volume_per_cation_site_A3": 34.13, "by_element": {"Al": {"coordination": 5.0, "bond_A": 1.886, "bader_charge_e": 2.59}, "Zr": {"coordination": 6.3, "bond_A": 2.122, "bader_charge_e": 2.68}, "Ge": {"coordination": 4.9, "bond_A": 1.862, "bader_charge_e": 2.5}, "O": {"coordination": 3.0, "bond_A": 2.06, "bader_charge_e": -1.37}}}, "r²SCAN": {"a_b_c_A": [5.319, 5.115, 5.122], "angles_deg": [90.0, 90.0, 99.0]}, "PBEsol": {"a_b_c_A": [5.282, 5.092, 5.119], "angles_deg": [90.0, 90.0, 99.2]}, "LDA": {"a_b_c_A": [5.227, 5.048, 5.087], "angles_deg": [90.0, 90.0, 99.1]}, "gap_eV": {"r²SCAN+rVV10": 3.92, "r²SCAN": 3.97, "PBEsol": 3.28, "LDA": 3.24, "HSE06": 5.01}, "last_filled_and_first_empty_levels'_shifts_from_the_polar_phase_eV": {"HSE06": [0.1, -0.13]}, "lowest_sites_found": [{"what": "anion vacancy", "bonded_sites": ["Al", "Ge", "Zr"], "nearest_dopant_A": 2.0, "nearest_vacancy_A": 2.8}, {"what": "anion vacancy", "bonded_sites": ["Al", "Ge", "Zr"], "nearest_dopant_A": 2.1, "nearest_vacancy_A": 2.8}]}, "antipolar orthorhombic (Pbca)": {"search": "PET-MAD relaxed 339 starts, of which 178 kept this phase, and r²SCAN+rVV10 refined 9.", "r²SCAN+rVV10": {"a_b_c_A": [5.207, 4.99, 5.066], "volume_per_cation_site_A3": 32.91, "by_element": {"Al": {"coordination": 5.1, "bond_A": 1.904, "bader_charge_e": 2.59}, "Zr": {"coordination": 6.5, "bond_A": 2.136, "bader_charge_e": 2.68}, "Ge": {"coordination": 4.3, "bond_A": 1.804, "bader_charge_e": 2.46}, "O": {"coordination": 3.0, "bond_A": 2.066, "bader_charge_e": -1.37}}}, "r²SCAN": {"a_b_c_A": [5.219, 5.004, 5.079]}, "PBEsol": {"a_b_c_A": [5.199, 4.984, 5.057]}, "LDA": {"a_b_c_A": [5.157, 4.946, 5.017]}, "gap_eV": {"r²SCAN+rVV10": 3.9, "r²SCAN": 3.92, "PBEsol": 3.37, "LDA": 3.38, "HSE06": 5.01}, "last_filled_and_first_empty_levels'_shifts_from_the_polar_phase_eV": {"HSE06": [0.14, -0.09]}, "lowest_sites_found": [{"what": "anion vacancy", "bonded_sites": ["Ge", "Ge", "Zr"], "nearest_dopant_A": 2.0, "nearest_vacancy_A": 4.8}, {"what": "anion vacancy", "bonded_sites": ["Al", "Al", "Zr", "Zr"], "nearest_dopant_A": 2.2, "nearest_vacancy_A": 4.8}]}, "tetragonal (P4₂/nmc)": {"search": "PET-MAD relaxed 187 starts, of which 185 kept this phase, and r²SCAN+rVV10 refined 18.", "r²SCAN+rVV10": {"a_b_c_A": [5.18, 5.035, 5.043], "volume_per_cation_site_A3": 32.88, "by_element": {"Al": {"coordination": 4.4, "bond_A": 1.828, "bader_charge_e": 2.59}, "Zr": {"coordination": 6.5, "bond_A": 2.139, "bader_charge_e": 2.69}, "Ge": {"coordination": 4.5, "bond_A": 1.818, "bader_charge_e": 2.52}, "O": {"coordination": 2.9, "bond_A": 2.058, "bader_charge_e": -1.38}}, "rms_shift_from_the_pure_phase_A": 0.36, "share_of_Hf_and_Zr_with_eight_bonds_of_those_that_vacancies_allow": 0.46}, "r²SCAN": {"a_b_c_A": [5.201, 5.048, 5.053]}, "PBEsol": {"a_b_c_A": [5.165, 5.028, 5.038]}, "LDA": {"a_b_c_A": [5.11, 4.989, 5.0]}, "gap_eV": {"r²SCAN+rVV10": 4.19, "r²SCAN": 4.23, "PBEsol": 3.7, "LDA": 3.68, "HSE06": 5.33}, "last_filled_and_first_empty_levels'_shifts_from_the_polar_phase_eV": {"HSE06": [0.0, 0.09]}, "lowest_sites_found": [{"what": "anion vacancy", "bonded_sites": ["Al", "Al", "Zr", "Zr"], "nearest_dopant_A": 2.1, "nearest_vacancy_A": 3.2}, {"what": "anion vacancy", "bonded_sites": ["Al", "Zr", "Zr", "Zr"], "nearest_dopant_A": 2.1, "nearest_vacancy_A": 3.2}]}, "non-polar orthorhombic (Pbcn)": {"search": "PET-MAD relaxed 387 starts, of which 0 kept this phase, and r²SCAN+rVV10 refined 2.", "not_found": "In r²SCAN+rVV10 it relaxed to a structure nearer to the tetragonal phase. It ended 0.40 Å rms from the pure tetragonal phase, with 2 atoms over 0.7 Å from its sites, and 27% of the way to the polar phase. That end lies at -76.5 meV per formula unit from the polar phase."}}, "r²SCAN+rVV10_structure_of_the_polar_phase": {"cell_A": [[10.551, 0.0, 0.0], [0.0, 10.028, 0.0], [0.0, 0.0, 10.098]], "fractional_positions": {"Al": "0.0401 0.0004 0.0055; 0.5198 0.4734 0.5282; 0.4820 0.7659 0.7602; 0.6969 0.4574 0.2606", "Zr": "0.0121 0.0010 0.4951; 0.9863 0.2376 0.2375; 0.9849 0.2306 0.7536; 0.0272 0.5135 0.9944; 0.0079 0.4867 0.5120; 0.9923 0.7566 0.2478; 0.9953 0.7403 0.7395; 0.2377 0.0027 0.2488; 0.2381 0.9981 0.7592; 0.2665 0.2635 0.0197; 0.2584 0.2380 0.5011; 0.2458 0.5090 0.7348; 0.2813 0.7416 0.9911; 0.2741 0.7286 0.4958; 0.5078 0.0133 0.0119; 0.5089 0.0119 0.4895; 0.4751 0.2341 0.7511; 0.5205 0.5120 0.9634; 0.4939 0.7387 0.2519; 0.7381 0.0099 0.2333; 0.7264 0.0138 0.7542; 0.7677 0.2560 0.0014; 0.7618 0.2396 0.4904; 0.7359 0.5155 0.7304; 0.7948 0.7627 0.9842; 0.7382 0.7713 0.5270", "Ge": "0.2105 0.5024 0.2615; 0.4736 0.2740 0.2647", "O": "0.1495 0.1352 0.1215; 0.1069 0.1350 0.3723; 0.1351 0.1342 0.6244; 0.0906 0.1164 0.8742; 0.0840 0.3987 0.1656; 0.1805 0.4016 0.4176; 0.0759 0.3988 0.6754; 0.1907 0.4103 0.9144; 0.1735 0.6248 0.1225; 0.0748 0.6059 0.3571; 0.1335 0.6365 0.6139; 0.1248 0.6472 0.8675; 0.0763 0.9053 0.1571; 0.1628 0.8768 0.3981; 0.0804 0.8987 0.6601; 0.1828 0.9002 0.9264; 0.4088 0.1488 0.1476; 0.3511 0.0963 0.3892; 0.3862 0.0891 0.6364; 0.3468 0.1183 0.8933; 0.3215 0.3740 0.1909; 0.4332 0.3424 0.4291; 0.3146 0.3302 0.6738; 0.4294 0.3499 0.9198; 0.4435 0.6415 0.0876; 0.3318 0.6192 0.3282; 0.3799 0.5702 0.5830; 0.3788 0.6187 0.8455; 0.3393 0.8687 0.1485; 0.4287 0.8371 0.4192; 0.3303 0.8229 0.6716; 0.4327 0.8642 0.8986; 0.6562 0.1293 0.1035; 0.5960 0.1562 0.3514; 0.6302 0.1378 0.6139; 0.5956 0.1366 0.8692; 0.5683 0.3889 0.1675; 0.6686 0.4078 0.4270; 0.5679 0.4006 0.6844; 0.6920 0.4243 0.9184; 0.6569 0.6298 0.2738; 0.6302 0.6135 0.5741; 0.6166 0.6596 0.8447; 0.5776 0.8977 0.1670; 0.6703 0.9161 0.4104; 0.5834 0.8742 0.6516; 0.6810 0.9124 0.9254; 0.9066 0.1081 0.1029; 0.8594 0.1057 0.3642; 0.8832 0.1024 0.6156; 0.8366 0.1384 0.8553; 0.8166 0.3538 0.1825; 0.9254 0.3408 0.4127; 0.8273 0.3539 0.6554; 0.9411 0.3482 0.9268; 0.9121 0.6281 0.1128; 0.8790 0.6184 0.5985; 0.8747 0.6129 0.8580; 0.8260 0.8470 0.1661; 0.9118 0.8317 0.4227; 0.8242 0.8463 0.6878; 0.9417 0.8663 0.9182"}}, "notes_on_the_results": {"doubts": ["The cell that is listed as the polar phase is strongly distorted, and lies 25% of the way to the monoclinic phase. The other energies count from it.", "The cell that is listed as tetragonal is so only on average. It has distorted with the cell's own period, and only 46% of the Hf and Zr that could have eight bonds keep them. An undistorted tetragonal phase would lie higher."]}, "run_times": ["one phase's search with PET-MAD, and its r²SCAN+rVV10 relaxations in our DFT code, 20 runs (94 atoms): 718 to 7,123 s each on 8 vCPUs (AMD EPYC, AMD EPYC 9755, Intel Xeon).", "tighter r²SCAN+rVV10 relaxations of the phases in our DFT code, 10 runs (94 atoms): 49 to 641 s each on 8 vCPUs (AMD EPYC, Intel Xeon).", "r²SCAN+rVV10 single points in our DFT code, with a search for lower electronic states and Bader charges (94 atoms): 1,986 s on 8 vCPUs (Intel Xeon).", "the phases, bands and saddle relaxed again in r²SCAN, in our DFT code, with steps from PET-MAD (94 atoms): 497 s on 8 vCPUs (Intel Xeon).", "tighter r²SCAN relaxations of the phases in our DFT code (94 atoms): 456 s on 8 vCPUs (Intel Xeon).", "r²SCAN single points in our DFT code, with a search for lower electronic states (94 atoms): 369 s on 8 vCPUs (Intel Xeon).", "the phases, bands and saddle relaxed again in PBEsol, in our DFT code, with steps from PET-MAD (94 atoms): 162 s on 8 vCPUs (Intel Xeon).", "tighter PBEsol relaxations of the phases in our DFT code (94 atoms): 155 s on 8 vCPUs (Intel Xeon).", "PBEsol single points in our DFT code, with a search for lower electronic states (94 atoms): 129 s on 8 vCPUs (Intel Xeon).", "the phases, bands and saddle relaxed again in LDA, in our DFT code, with steps from PET-MAD (94 atoms): 423 s on 8 vCPUs (Intel Xeon).", "tighter LDA relaxations of the phases in our DFT code (94 atoms): 315 s on 8 vCPUs (Intel Xeon).", "LDA single points in our DFT code, with a search for lower electronic states (94 atoms): 85 s on 8 vCPUs (Intel Xeon).", "HSE06 single points in our DFT code, with a search for lower electronic states (94 atoms): 1,216 s on 16 vCPUs (Intel Xeon)."]}